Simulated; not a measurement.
{"formula": "CaCu2Zn10", "space_group": "Fmmm", "property": "plasma frequency and Fermi velocity", "method": {"name": "r²SCAN", "program": "The DFT code and BoltzTraP2 26.3.1", "known_error": "In our tests on 28 metals, its plasma frequencies missed the measured ones by 13% in the median and were mostly too high, most of all in the magnets Fe and FeSn, at 1.7 and 2.6 times the measured."}, "notes": ["BoltzTraP2 interpolated the bands from 3496 irreducible k-points. The sums over the Fermi surface are at 300 K, without spin–orbit coupling. The plasma frequency is Drude's, unscreened. All electrons are taken to have one mean free path λ, which isn't calculated. Correlations that make electrons heavier are left out."], "structure": {"cell": {"a": 4.974, "b": 12.454, "c": 12.466}, "sites": [["Ca", "4a", 0, 0, 0], ["Cu", "8e", 0.25, 0.25, 0], ["Zn", "8d", 0.25, 0, 0.25], ["Zn", "16m", 0, 0.1131, 0.3917], ["Zn", "16m", 0, 0.1795, 0.1723]], "relaxed_in": "r²SCAN", "starting_structure": "a calculated one from the Alexandria database"}, "values": {"plasma_frequency_eV": 5.89, "rms_fermi_velocity_1e5_m_per_s": 7.51, "resistivity_times_mean_free_path_1e-16_ohm_m2": 11.4, "lowest_plasma_frequency_eV": 5.6, "highest_plasma_frequency_eV": 6.31, "resistivity_times_mean_free_path_along_best_axis_1e-16_ohm_m2": 10.6, "resistivity_times_mean_free_path_along_worst_axis_1e-16_ohm_m2": 12.2}, "ground_state": {"method": "r²SCAN", "program": "dft", "energy_above_hull_meV_per_atom": 44, "magnetic_order": "none"}, "notes_on_the_results": {"notes": ["The plasma frequency is 6.31 eV along a, 5.75 along c and 5.60 along b, with a root mean square of 5.89. On their own k-mesh, these sums have 0.35 states per eV and atom at the Fermi level.", "The resistivity times λ is 10.6 × 10⁻¹⁶ Ω m² along a, 11.6 along c and 12.2 along b, with a harmonic mean of 11.4."]}, "run_times": {"this_property": ["r²SCAN single point with band energies, 11 runs (13 atoms, 256 k-points): from 13 s (bands at 82 k-points) to 47 s (bands at 1,165 k-points) on 16 vCPUs (AMD EPYC), summing to 5.5 min.", "BoltzTraP2, band interpolation and Boltzmann transport, 4 runs (13 atoms, 8 bands): from 9 s (200 irreducible k-points) to 21 s (1,323 irreducible k-points) on 4 vCPUs (AMD EPYC), summing to 52 s.", "BoltzTraP2, band interpolation and Boltzmann transport (13 atoms, 8 bands, 3,496 irreducible k-points): 56 s on 32 vCPUs (AMD EPYC).", "Together these used 2.0 vCPU-hours."]}}